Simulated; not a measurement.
{"formula": "Sr3ZnIn3", "space_group": "C2/m", "property": "Bader charges", "method": {"name": "r²SCAN, with Bader's analysis of the density", "program": "our DFT code", "known_error": "In our tests on over 100 crystals, our DFT code's and VASP's mean charges of an element differed by 0.01 e in the median, and by about 0.3 e at most, in perchlorates, where our DFT code's match a calculation with all the electrons."}, "notes": ["Sites are numbered by element in the order of the structure's list, and are given only where an element's atoms differ by 0.05 e or more.", "A Bader charge is not an oxidation state: in a salt it's usually smaller, and in an alloy it also counts how the atoms share the space.", "Our own script averages the atoms' charges, and gives any maximum of the density on a bond between two like atoms of a non-metal or metalloid to those atoms.", "Electrons between the atoms, as in an electride, count as an atom's unless the density has a maximum there."], "structure": {"cell": {"a": 12.134, "b": 4.793, "c": 16.486, "beta": 110.54}, "sites": [["Sr", "4i", 0.0392, 0, 0.3896], ["Sr", "4i", 0.1053, 0, 0.9204], ["Sr", "4i", 0.251, 0, 0.2331], ["Zn", "4i", 0.255, 0, 0.6057], ["In", "4i", 0.3559, 0, 0.4567], ["In", "4i", 0.3915, 0, 0.9216], ["In", "4i", 0.456, 0, 0.7603]], "relaxed_in": "r²SCAN", "starting_structure": "a calculated one from the Alexandria database"}, "values": {"mean_charges_e": {"Sr": 1.32, "Zn": -0.58, "In": -1.13}, "charges_of_unlike_sites_e": {"In1": -0.72, "In2": -1.34, "In3": -1.32}, "mean_basin_volumes_Å3": {"Sr": 22.9, "Zn": 26.6, "In": 43.1}}, "ground_state": {"method": "r²SCAN", "program": "our DFT code", "energy_above_hull_meV_per_atom": 28, "magnetic_order": "none"}, "run_times": {"this_property": ["Our DFT code, r²SCAN single point with Bader charges (14 atoms, 225 k-points): 25 s on 16 vCPUs (AMD EPYC)."]}}